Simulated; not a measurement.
{"formula": "KLiHgS2", "space_group": "I-4m2", "property": "Bader charges", "method": {"name": "r²SCAN, with Bader's analysis of the density", "program": "our DFT code", "known_error": "In our tests on over 100 crystals, our DFT code's and VASP's mean charges of an element differed by 0.01 e in the median, and by about 0.3 e at most, in perchlorates, where our DFT code's match a calculation with all the electrons."}, "notes": ["A Bader charge is not an oxidation state: in a salt it's usually smaller, and in an alloy it also counts how the atoms share the space.", "Our own script averages the atoms' charges, and gives any maximum of the density on a bond between two like atoms of a non-metal or metalloid to those atoms.", "The values leave out spin–orbit coupling.", "The remaining notes are on the crystal's structure and ground state.", "The gap in r²SCAN is typically 20 to 30% too narrow, by our tests."], "structure": {"cell": {"a": 4.151, "c": 13.565}, "sites": [["K", "2a", 0, 0, 0], ["Li", "2c", 0, 0.5, 0.25], ["Hg", "2d", 0, 0.5, 0.75], ["S", "4e", 0, 0, 0.3615]], "relaxed_in": "r²SCAN", "starting_structure": "a calculated one, made by putting other elements into a structure from the Materials Project or the Crystallography Open Database and relaxing it with the learned potential PET-OMat"}, "values": {"mean_charges_e": {"K": 0.85, "Li": 0.89, "Hg": 0.36, "S": -1.05}, "mean_basin_volumes_Å3": {"K": 22.6, "Li": 3.6, "Hg": 24.7, "S": 33.0}}, "ground_state": {"method": "r²SCAN", "program": "our DFT code", "energy_above_hull_meV_per_atom": 23, "magnetic_order": "none"}, "run_times": {"this_property": ["Our DFT code, r²SCAN single point with Bader charges (5 atoms, 400 k-points): 9 s on 4 vCPUs (Intel Xeon)."]}}